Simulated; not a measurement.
{"formula": "CaMg2Cl6·12H2O", "space_group": "R-3", "property": "orbital make-up of the electronic states", "method": {"name": "r²SCAN+rVV10, with Löwdin's projections of the states", "program": "our DFT code", "known_error": "In our tests on 61 crystals, our DFT code and VASP agreed within 0.05 eV on a centre and 1 point on a share nine times in ten, but another choice of orbitals often changes a share by 10 to 60% of itself, and typically moves a centre by 0.1 eV, or by 0.3 for an early metal's d and 0.7 for a metal's p."}, "notes": ["Our DFT code projects the states on free atoms' orbitals, made orthogonal by Löwdin's method, and our own script averages over energy, so counts and shares are approximate.", "A shell's centre is the mean energy of the middle 80% of its filled states, over all its element's atoms, and its marks are the means around their 10% and 90% points. Its count includes its share of the bonds, so a formally empty shell has one too.", "What a shell has below the lowest energy that is counted, as in the 2s bands of N, O and F, is left out, so its count can be short.", "Energies are from the valence-band top, and states are counted down to −12 eV. A shell may have gaps between its marks, so its centre is a mean and needn't be a level. Weight in a distant band can pull a mark far out, and the centre too.", "The shares of the highest filled and the lowest empty state are means over any states that are degenerate with them. Those within 0.3 eV can differ, since a flatter band nearby can outweigh that state.", "The empty d shell of Ca is projected on for the shares, and not for the counts.", "The d shell of Ca is wide enough to take in part of the neighbours' states, so its weight in the filled states can be too high.", "The remaining notes are on the crystal's structure and ground state.", "In a crystal of molecules, the gap in r²SCAN+rVV10 was typically 35 to 45% narrower than by G₀W₀ in our tests."], "caution": "Some of these results are doubtful; see the notes after them.", "structure": {"cell": {"a": 9.974, "c": 17.177}, "sites": [["Ca", "3a", 0, 0, 0], ["Mg", "6c", 0, 0, 0.324], ["O", "18f", 0.0659, 0.1937, 0.3902], ["O", "18f", 0.0747, 0.1915, 0.7457], ["H", "18f", 0.0033, 0.7785, 0.5843], ["H", "18f", 0.0326, 0.1843, 0.7979], ["H", "18f", 0.0482, 0.5574, 0.4111], ["H", "18f", 0.0902, 0.8297, 0.4084], ["Cl", "18f", 0.0735, 0.8232, 0.0939]], "relaxed_in": "r²SCAN+rVV10", "starting_structure": "a measured one from the Crystallography Open Database"}, "values": {"filled_shells": {"O 2p": {"electrons_per_atom": 5.1, "centre_eV": -3.46, "lower_mark_eV": -7.0, "upper_mark_eV": -0.6}, "H 1s": {"electrons_per_atom": 0.4, "centre_eV": -6.39, "lower_mark_eV": -7.2, "upper_mark_eV": -2.9}, "Cl 3p": {"electrons_per_atom": 5.7, "centre_eV": -0.49, "lower_mark_eV": -1.3, "upper_mark_eV": -0.1}}, "shares_within_0.3_eV_of_the_valence_band_top_percent": {"Cl 3p": 88, "O 2p": 10, "H 1s": 1, "the rest": 1}, "shares_within_0.3_eV_of_the_conduction_band_bottom_percent": {"H 1s": 43, "O 2p": 2, "Cl 3p": 1, "the rest": 54}, "shares_of_the_highest_filled_state_percent": {"Cl 3p": 91, "O 2p": 8, "H 1s": 1}, "shares_of_the_lowest_empty_state_percent": {"H 1s": 42, "O 2p": 2, "the rest": 56}}, "ground_state": {"method": "r²SCAN+rVV10", "program": "our DFT code", "energy_above_hull_meV_per_atom": 5, "magnetic_order": "none"}, "notes_on_the_results": {"notes": ["The rest of the states lies in shells that aren't named, such as most elements' outer s, or in no orbital, as between the atoms. At the conduction-band bottom it is so large that the named shells are a poor description. Most metals' empty p shells aren't projected on, so their neighbours' counts and shares take in part of that weight."]}, "run_times": {"this_property": ["Our DFT code, r²SCAN+rVV10 single point with density of states, 2 runs (45 atoms, 4×4×4 k-mesh, 7×7×7 k-mesh for the density of states): 38 to 41 s each on 16 vCPUs (AMD EPYC).", "Of these, the runs added for the analysis of the shells (methods run: r²SCAN+rVV10) used 10 vCPU-minutes.", "Of these, the runs added for the analysis of the band edges (methods run: r²SCAN+rVV10) used 11 vCPU-minutes.", "A calculation may also rest on runs that weren't added for it."]}}